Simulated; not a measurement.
{"formula": "Y3RhAu", "space_group": "P2_1/c", "property": "orbital make-up of the electronic states", "method": {"name": "r²SCAN, with Löwdin's projections of the states", "program": "our DFT code", "known_error": "In our tests on 61 crystals, our DFT code and VASP agreed within 0.05 eV on a centre and 1 point on a share nine times in ten, but another choice of orbitals often changes a share by 10 to 60% of itself, and typically moves a centre by 0.1 eV, or by 0.3 for an early metal's d and 0.7 for a metal's p."}, "notes": ["Our DFT code projects the states on free atoms' orbitals, made orthogonal by Löwdin's method, and our own script averages over energy, so counts and shares are approximate.", "A shell's centre is the mean energy of the middle 80% of its filled states, over all its element's atoms, and its marks are the means around their 10% and 90% points. Its count includes its share of the bonds, so a formally empty shell has one too.", "Energies are from the Fermi level, and states are counted down to −12 eV, or −17 for Y 4d. A shell may have gaps between its marks, so its centre is a mean and needn't be a level. Weight in a distant band can pull a mark far out, and the centre too.", "Densities of states are of both spins, and are converged to about 5%, except beside narrow peaks and in dips. Those at the Fermi level are averaged over about 0.1 eV, so beside a steep edge they take in its tail.", "The rest of the states lies in shells that aren't named, such as most elements' outer s, or in no orbital, as between the atoms. Most metals' empty p shells aren't projected on, so their neighbours' counts and shares take in part of that weight.", "The d shell of Y is wide enough to take in part of the neighbours' states, so its weight in the filled states and at the Fermi level can be too high.", "These states are calculated without spin–orbit coupling, which would split Au 5d."], "values": {"filled_shells": {"Y 4d": {"electrons_per_atom": 2.0, "centre_eV": -1.95, "lower_mark_eV": -4.7, "upper_mark_eV": -0.2}, "Rh 4d": {"electrons_per_atom": 8.5, "centre_eV": -2.63, "lower_mark_eV": -3.4, "upper_mark_eV": -1.7}, "Au 5d": {"electrons_per_atom": 9.5, "centre_eV": -5.18, "lower_mark_eV": -5.6, "upper_mark_eV": -4.6}}, "states_at_the_fermi_level_per_eV_per_atom": 0.73, "mean_states_per_eV_per_atom_in_ranges_from_the_fermi_level": {"−1.5 to 0 eV": 0.56, "−0.3 to 0 eV": 0.75, "0 to 0.3 eV": 0.8, "0 to 1.5 eV": 0.94}, "shares_at_the_fermi_level_percent": {"Y 4d": 70, "Rh 4d": 5, "Au 5d": 2, "the rest": 23}, "states_at_the_fermi_level_per_eV_per_atom_of_its_element": {"Y 4d": 0.85, "Rh 4d": 0.18, "Au 5d": 0.063}}, "structure": {"cell": {"a": 8.781, "b": 7.23, "c": 8.227, "beta": 104.59}, "sites": [["Y", "4e", 0.0445, 0.006, 0.2157], ["Y", "4e", 0.277, 0.6495, 0.1018], ["Y", "4e", 0.3467, 0.1824, 0.989], ["Rh", "4e", 0.0606, 0.1875, 0.519], ["Au", "4e", 0.4138, 0.5402, 0.8127]], "relaxed_in": "r²SCAN", "starting_structure": "a calculated one from the Alexandria database"}, "ground_state": {"method": "r²SCAN", "program": "our DFT code", "energy_above_hull_meV_per_atom": 32, "magnetic_order": "none"}, "notes_on_the_results": {"notes": ["Within 1.5 eV of the Fermi level the density of states, per eV and atom and averaged over about 0.1 eV, is highest (1.23) at +1.10 eV. Within 1.5 eV of the Fermi level it is lowest (0.35) at −0.95 eV."]}, "run_times": {"this_property": ["Our DFT code, r²SCAN single point with density of states (20 atoms, 5×5×5 k-mesh, 648-point k-mesh for the density of states): 3.8 min on 16 vCPUs (Intel Xeon)."]}}